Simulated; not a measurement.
{"formula": "Bi2Te3", "space_group": "R-3m", "property": "a dopant's or impurity's charge states, levels and formation energy", "of": {"defect": "interstitial Al"}, "series": ["Guests between the atoms in Bi2Te3 (R-3m)", "Al between the atoms in different crystals"], "results": {"r²SCAN+rVV10": {"method": {"name": "r²SCAN+rVV10 supercell at one k-point, searched from several starting structures in PBEsol, corrected for its size, and set against HSE06's band edges, with the energies of the states that are stable or nearly so from a larger supercell of 95 atoms at four k-points", "program": "VASP 6.6.1 for the supercells and the alignment of the band edges, and our DFT code for the host's permittivities, gap in HSE06 and competing phases, with our own scripts for the search, the relaxations and the size correction", "known_error": "As it's run here, against 10 measured levels of interstitials (all in Si or Ge), this method was 0.08 eV off on average, or 7% of the gap (18% at worst), where guessing mid-gap is 27% off. Any that it didn't find in the gap (2) count as at its edge. That passed our mark. For impurities of all sorts it missed our pass mark in Ge, since it lacked over a fifth of the levels and it often mistook the change from one guest to another: 29 levels were 24% of the gap off on average, and mostly too high. The tests of the method as it's run here weren't blind: the calculation, and our rules for which values count, were refined after results on those cases had been seen, though nothing was fitted to them. Formation energies were checked only for 8 interstitial 3d metals in Si, and were 0.43 eV (16%) from measured ones on average, and mostly too low.", "formation_energies": "They are VASP's, all lowered by 0.06 eV, which is our DFT code's difference from it on single points at a charge of +3, each with its own elements. That is because VASP's PAW files here are lighter."}, "values": {"host_band_gap_in_HSE06_eV": 0.84, "stable_charges": [3, 1, 0], "transition_levels": [{"charges": "+3/+1", "above_valence_band_eV": 0.56, "below_conduction_band_eV": 0.28}, {"charges": "+1/0", "rests_on": "a hydrogen-like model with r²SCAN's band mass", "above_valence_band_eV": 0.84, "below_conduction_band_eV": 0.0, "kind": "shallow donor"}], "formation_energy_with_fermi_level_at_valence_band_top_eV": {"+3": -0.55, "+1": 0.57, "0": 1.42}, "formation_energy_with_fermi_level_in_mid_gap_eV": 0.72, "growth_for_these_energies": {"favours_the_defect": "most", "chemical_potentials_from_elements_at_0_K_eV": {"Al": -0.74}, "in_equilibrium_with": ["solid Bi₈Te₇ from the Materials Project", "solid BiAl₂Te₄ (structure by analogy)"]}}, "bader_charges": {"method": "Bader's partition of r²SCAN+rVV10's density in our DFT code, on VASP's structures and spins, in units of e. They are usually much smaller than formal charges.", "by_the_cell's_charge": {"+3": {"guest": 2.02, "nearest_neighbours": [{"element": "Te", "count": 4, "mean_charge": -0.77, "in_the_perfect_crystal": -0.42}]}, "+1": {"guest": 1.76, "nearest_neighbours": [{"element": "Bi", "count": 1, "mean_charge": 0.15, "in_the_perfect_crystal": 0.74}, {"element": "Te", "count": 3, "mean_charge": -0.91, "in_the_perfect_crystal": -0.65}]}}}, "second_code": {"method": "Our DFT code repeated the stable states in r²SCAN+rVV10 as single points on VASP's structures and spins, with its own PAW files and its own energies of the elements. It then searched each for a lower electronic state, with the spin free and the atoms held. The structures, the band edges, any change in a larger supercell and any hydrogen-like estimate are taken from the first calculation, so those aren't checked.", "levels_above_valence_band": {"(+3/+1)": {"VASP_eV": 0.56, "dft_eV": 0.55, "difference_as_percent_of_the_gap": -0.8}}, "formation_energy_from_the_elements_in_mid_gap": {"VASP_eV": 0.04, "dft_eV": -0.02}, "search_by_charge": {"+3": "It found no state more than 0.05 eV lower.", "+1": "It found no state more than 0.05 eV lower."}}}, "HSE06": {"method": {"name": "HSE06 supercell at one k-point, with the atoms relaxed from where r²SCAN+rVV10 left them after a search in PBEsol, and corrected for its size, with r²SCAN+rVV10's changes of energy in a larger supercell of 95 atoms at four k-points", "program": "Our DFT code, after the semilocal runs in VASP 6.6.1, with our own scripts for the search, the relaxations and the size correction", "known_error": "As it's run here, against 9 measured levels of interstitials (all in Si or Ge), this method was 0.13 eV off on average, or 12% of the gap (28% at worst), where guessing mid-gap is 26% off. Any that it didn't find in the gap (2) count as at its edge. That missed our pass mark, since it lacked over a fifth of the levels. It gave no value for 1 more. For impurities of all sorts it missed our pass mark in Ge, since it lacked over a fifth of the levels and it often mistook the change from one guest to another: 30 levels were 24% of the gap off on average, and mostly too high. The tests of the method as it's run here weren't blind: the calculation, and our rules for which values count, were refined after results on those cases had been seen, though nothing was fitted to them."}, "values": {"host_band_gap_eV": 0.86, "stable_charges": [3, 1, 0], "transition_levels": [{"charges": "+3/+1", "above_valence_band_eV": 0.56, "below_conduction_band_eV": 0.3}, {"charges": "+1/0", "rests_on": "a hydrogen-like model with r²SCAN's band mass", "above_valence_band_eV": 0.86, "below_conduction_band_eV": 0.0, "kind": "shallow donor"}]}}, "DD-RSH-CAM": {"method": {"name": "DD-RSH-CAM supercell at one k-point, with the atoms relaxed from where r²SCAN+rVV10 left them after a search in PBEsol, and corrected for its size, with r²SCAN+rVV10's changes of energy in a larger supercell of 95 atoms at four k-points", "program": "Our DFT code, after the semilocal runs in VASP 6.6.1, with our own scripts for the search, the relaxations and the size correction", "known_error": "As it's run here, against 9 measured levels of interstitials (all in Si or Ge), this method was 0.23 eV off on average, or 20% of the gap (54% at worst), and mostly too high, where guessing mid-gap is 26% off. Any that it didn't find in the gap (2) count as at its edge. That missed our pass mark, since it lacked over a fifth of the levels. It gave no value for 1 more. For impurities of all sorts it missed our pass mark in Ge, since it lacked over a fifth of the levels and it often mistook the change from one guest to another: 30 levels were 23% of the gap off on average, and mostly too high. The tests of the method as it's run here weren't blind: the calculation, and our rules for which values count, were refined after results on those cases had been seen, though nothing was fitted to them."}, "values": {"host_band_gap_eV": 0.7, "stable_charges": [3, 1, 0], "transition_levels": [{"charges": "+3/+1", "above_valence_band_eV": 0.42, "below_conduction_band_eV": 0.27}, {"charges": "+1/0", "rests_on": "a hydrogen-like model with r²SCAN's band mass", "above_valence_band_eV": 0.7, "below_conduction_band_eV": 0.0, "kind": "shallow donor"}]}}}, "agreement": "The functionals r²SCAN+rVV10, HSE06 and DD-RSH-CAM agree that this defect can turn positive (a donor level), and that it is stable at a charge of +3, +1 and 0. A level counts here however deep it is, and needn't dope the crystal. Of the levels that can be compared, (+3/+1) differs most: r²SCAN+rVV10, HSE06 and DD-RSH-CAM put it 67%, 65% and 60% of the way up their gaps, and differ by 7% of the gap. These results aren't independent: the hybrids start from r²SCAN+rVV10's structures and spins, or from each other's, and try no other charge, and r²SCAN+rVV10 takes HSE06's band edges.", "formation_energy_from_the_elements_in_mid_gap": {"about": "The guest comes from its element at 0 K, and any atom that it replaces returns to its own, so no compound limits their chemical potentials. The Fermi level is in the middle of HSE06's gap, and each method has its own lowest charge there. The elements have r²SCAN's structures and magnetic orders in each method, but for weak moments and moves worth under 0.05 eV, and any change that r²SCAN found in a larger supercell is added in each. Unless it's noted otherwise, the r²SCAN and rev-vdW-DF2 values are VASP's, shifted by our DFT code's difference from it on single points in r²SCAN. The HSE06 value comes from the same code and supercells as its levels, with no dispersion forces. The rev-vdW-DF2 value comes from single points in VASP on r²SCAN's structures and spins, at each charge within 0.5 eV of the lowest in r²SCAN. HSE06's and rev-vdW-DF2's formation energies haven't been checked against measurements.", "r²SCAN+rVV10": {"program": "VASP, shifted towards our DFT code", "charge": 3, "energy_eV": -0.02}, "HSE06": {"program": "our DFT code", "charge": 3, "energy_eV": -0.17, "by_charge_with_fermi_level_at_valence_band_top_eV": {"+3": -1.47, "+1": -0.34}}, "rev-vdW-DF2": {"program": "VASP, shifted towards our DFT code", "charge": 3, "energy_eV": 0.13}, "agreement": {"on_the_sign": "they disagree", "spread_eV": 0.3, "spread_as_percent_of_the_mean_size": 281}}, "explaining_quantities": {"about": "These are for the first supercell, and the charges that came out stable, except those whose energy is only an estimate. Each functional relaxes from the last one's structure, and stops once it's predicted to gain under 8 meV more (16 in r²SCAN, after its first step), so distances may be a few hundredths of an Å off its own minimum, or still the last one's. One k-point can split bonds that should be equal, by as much as 6% for a soft centre in a narrow gap, and so a splitting of that size doesn't show a real distortion. A guest's move off its site may be false too. Orbitals are Kohn–Sham ones at the supercell's one k-point, which misses the band edges, and count from that functional's own valence-band top with no correction for the cell's charge, so they aren't transition levels. The nearest atoms needn't all be bonded.", "host_band_edges_on_r²SCAN+rVV10's_structure_with_the_mean_potentials_aligned": {"r²SCAN+rVV10": {"valence_band_top_eV": 0.0, "conduction_band_bottom_eV": 0.66}, "HSE06": {"valence_band_top_eV": -0.18, "conduction_band_bottom_eV": 0.66}}, "host_static_permittivity_in_r²SCAN_principal_values": [23.5, 102.9, 102.9], "r²SCAN+rVV10": {"moments_and_shares": "within VASP's atomic spheres", "by_charge": {"+3": {"nearest_atoms_Å": {"Te": [2.58, 2.61, 2.62, 2.63]}, "largest_move_of_a_host_atom_Å": 0.49, "the_cell's_moment_μB": 0, "highest_filled_orbital": {"eV": -0.34, "percent_on_the_guest": 0}, "lowest_empty_orbital": {"eV": 0.97, "percent_on_the_guest": 6}}, "+1": {"nearest_atoms_Å": {"Te": [2.66, 2.66, 2.68], "Bi": [2.76]}, "largest_move_of_a_host_atom_Å": 1.77, "the_cell's_moment_μB": 0, "highest_filled_orbital": {"eV": -0.15, "percent_on_the_guest": 0}, "lowest_empty_orbital": {"eV": 1.15, "percent_on_the_guest": 1}}}}, "HSE06": {"moments_and_shares": "Hirshfeld's and Voronoi's, in our DFT code", "by_charge": {"+3": {"nearest_atoms_Å": {"Te": [2.58, 2.6, 2.62, 2.63]}, "largest_move_of_a_host_atom_Å": 0.44, "the_cell's_moment_μB": 0, "highest_filled_orbital": {"eV": -0.33, "percent_on_the_guest": 0}, "lowest_empty_orbital": {"eV": 1.3, "percent_on_the_guest": 7}}, "+1": {"nearest_atoms_Å": {"Te": [2.65, 2.66, 2.67], "Bi": [2.76]}, "largest_move_of_a_host_atom_Å": 1.79, "the_cell's_moment_μB": 0, "highest_filled_orbital": {"eV": -0.14, "percent_on_the_guest": 1}, "lowest_empty_orbital": {"eV": 1.43, "percent_on_the_guest": 1}}}}, "DD-RSH-CAM": {"moments_and_shares": "Hirshfeld's and Voronoi's, in our DFT code", "by_charge": {"+3": {"nearest_atoms_Å": {"Te": [2.58, 2.61, 2.62, 2.63]}, "largest_move_of_a_host_atom_Å": 0.48, "the_cell's_moment_μB": 0, "highest_filled_orbital": {"eV": -0.36, "percent_on_the_guest": 0}, "lowest_empty_orbital": {"eV": 1.07, "percent_on_the_guest": 7}}, "+1": {"nearest_atoms_Å": {"Te": [2.66, 2.66, 2.68], "Bi": [2.77]}, "largest_move_of_a_host_atom_Å": 1.8, "the_cell's_moment_μB": 0, "highest_filled_orbital": {"eV": -0.17, "percent_on_the_guest": 1}, "lowest_empty_orbital": {"eV": 1.24, "percent_on_the_guest": 1}}}}}, "structure": {"host": {"relaxed_in": "r²SCAN+rVV10", "relaxed_by": "our DFT code", "cell": {"a": 4.395, "c": 31.38}, "sites": [["Bi", "6c", 0, 0, 0.3984], ["Te", "3a", 0, 0, 0], ["Te", "6c", 0, 0, 0.2137]], "starting_structure": "a measured one from the Crystallography Open Database"}, "defect_in_r²SCAN+rVV10": {"supercell_vectors_Å": [[-10.987, 3.806, 0.0], [-2.197, 6.344, -10.46], [-2.197, -8.881, -10.46]], "the_16_nearest_atoms_from_the_guest_by_charge_Å": {"+3": [["Te", 0.01, 0.02, 2.58], ["Te", -0.08, -2.52, -0.69], ["Te", 2.19, 1.2, -0.82], ["Te", -2.19, 1.24, -0.78], ["Bi", 2.16, -1.4, -2.58], ["Bi", -2.3, -1.26, -2.59], ["Bi", 0.02, 2.61, -2.64], ["Te", 0.0, 0.0, -4.58], ["Bi", -2.38, -1.37, 3.91], ["Bi", 2.4, -1.42, 3.9], ["Bi", 0.09, 2.81, 3.9], ["Te", 2.21, -3.78, 2.04], ["Te", -4.36, 0.04, 2.09], ["Te", -2.22, -3.78, 2.11], ["Te", -2.12, 3.88, 2.08], ["Te", 4.45, 0.01, 2.11]], "+1": [["Te", 0.05, 2.46, 1.0], ["Te", 2.1, -1.27, 1.01], ["Te", -2.18, -1.22, 0.97], ["Bi", 0.01, 0.02, -2.76], ["Bi", -2.19, 1.29, 3.13], ["Bi", 2.21, 1.23, 3.17], ["Bi", -0.07, -2.56, 3.15], ["Te", 2.58, 1.57, -2.8], ["Te", -2.58, 1.56, -2.87], ["Te", -0.05, -2.98, -2.92], ["Bi", 2.13, -3.85, -1.02], ["Bi", 4.42, 0.04, -0.94], ["Bi", -2.2, 3.86, -0.95], ["Bi", -2.26, -3.86, -1.03], ["Bi", -4.49, 0.06, -1.02], ["Bi", 2.25, 3.91, -0.97]]}}}, "notes": {"on all the methods": ["Charges from +3 to −1 were calculated, in a supercell of 50 atoms whose images lie 11.6 Å apart. There, at one mean-value k-point, away from Γ, VASP relaxed 68 defect structures with PBEsol, and then, with r²SCAN+rVV10, the best at each charge that the defect held. A relaxation stops, often at its first step in the second functional, once it is predicted to gain under 4 meV more in the first or 8 meV in the second (16 after its first step), and that gain is counted. One that runs out of steps may have up to 50 meV left. The size correction (after Kumagai and Oba) uses a static permittivity of 23 to 103 by axis. Of the structures in PBEsol, 36 began from random places, at charges of +3, +2 and +1. Where PBEsol left other forms near the best there, the lowest few were relaxed in r²SCAN+rVV10 too. Last, six in PBEsol began from the best structure of a nearby charge. That stage, with its finds carried to nearby charges, lowered the first supercell's own state by 0.60 eV at +1.", "Only its likeliest places and some random ones were calculated, so a lower one may have been missed.", "A guest that takes a host atom's site, and leaves that atom between the others, can count as this defect too, but the search often misses such forms. The values aren't compared with those of the two as separate defects, which may cost less.", "Only the nearest neighbours are listed, so longer bonds may be left out.", "Every value leaves out spin–orbit coupling, which in r²SCAN+rVV10 narrows the host's gap by 0.60 eV (88%).", "The host was relaxed with its symmetry kept. On a coarser k-mesh that both codes took, VASP's gap with the supercell's PAW files differs from our DFT code's in HSE06 by −0.060 eV (−7.1%), and in DD-RSH-CAM by −0.023 eV (−3.4%). The conduction-band bottom is set by our DFT code's gap, so depths below it from VASP's cells would change by as much against VASP's own.", "DD-RSH-CAM's share of exact exchange comes from the electronic permittivity in r²SCAN, and wasn't made self-consistent. Fitted to the screening in the random-phase approximation on r²SCAN's bands, its inverse range is 1.16 Å⁻¹.", "Spin–orbit coupling closes the host's gap in r²SCAN, or nearly does, and may invert its bands, so that gap's change may understate how far the edges move.", "The search can still miss a lower structure. In 91 settled defects of a random sample, twelve further random starting structures at each charge that they held lowered the least energy at some Fermi level by over 0.1 eV in 11, in r²SCAN's first supercell. The median of those falls was 0.4 eV (17% of the gap), and the largest 1.9 eV. Counting unstable charges too, 27 of 424 states fell by over 0.1 eV. This record's values include no such further random structures.", "To scale any error here, 0.1 eV is 12% of this crystal's gap in HSE06. The tests and other runs of ours that the methods' notes cite mostly used earlier builds of the programs."], "on r²SCAN+rVV10": ["Aligned by the mean electrostatic potential, HSE06's valence-band top lies 0.18 eV below r²SCAN+rVV10's, and its conduction-band bottom level with r²SCAN+rVV10's, whose gap is 0.66 eV with the supercell's settings. Unless it is said below, a deep level stays put while those edges move, so its depth changes by that edge's shift.", "With r²SCAN+rVV10, VASP also relaxed the states that are stable or nearly so in a larger supercell, of 95 atoms whose images lie 15.2 Å apart, and corrected them likewise. That changed their energies by −0.02 eV at +3, +0.02 eV at +2 and −0.15 eV at +1. In that cell they and the perfect crystal were last relaxed with four k-points in place of one, which by itself changed their energies by up to 0.12 eV, except that a state with a trapped or a widely spread carrier kept one, and takes that change from a state without it. The results include those changes, while the structures are the first cell's. Any other charge takes the change of the nearest one that was repeated. Counting from the valence-band top, the first cell alone gave (+3/+1) at 0.63 eV; (+1/0) shallow, under 0.01 eV from the conduction-band bottom by a hydrogen-like model.", "The level (+3/+1) takes more than one electron at once (negative U), and there the charge +2 lies 0.27 eV higher by a hydrogen-like estimate. The level (+1/0) is shallow: no deeper state of its electron was found by a search that began in PBEsol, and a hydrogen-like model with a calculated band mass of 0.18 free-electron masses binds it by under 0.01 eV.", "At a charge of +3, it has 4 Te at 2.58 to 2.63 Å. At a charge of +1, it has 3 Te at 2.66 to 2.68 Å and 1 Bi at 2.76 Å, and one Bi atom has moved 1.8 Å away from it.", "From its element at 0 K, whatever else that would form, it costs 0.74 eV less.", "With the Fermi level at the valence-band top, the formation energy is 3.71 eV at a charge of −1. By these runs that charge is never stable, and in a larger cell the defect may not keep it.", "With the Fermi level less than 0.18 eV above the valence-band top its energy is below zero, so it would form until it had pushed the Fermi level back.", "The chemical potentials rest on energies at 0 K in r²SCAN+rVV10, by our DFT code, of the elements, the host and any competing phases, each relaxed within its symmetry and searched for lower magnetic states in small cells. Those phases were picked from lists of known and predicted crystals by earlier calculations and learned potentials' estimates, so one may have been missed. Unmeasured cells that seem to be only the host with a little of the guest weren't counted.", "The potentials depend on a compound of which our lists have no measured structure. If it isn't really so stable, the defect would usually cost less."], "on HSE06": ["Our DFT code then relaxed the perfect cell and five of the defect's structures in HSE06, on the same lattice but without dispersion forces. The perfect cell's atoms moved by up to 0.03 Å, which gained 0.03 eV, and the defect's structures were given the same moves beforehand. The valence-band top and the gap of 0.86 eV are HSE06's by our DFT code for the crystal's own cell, whose atoms were relaxed likewise, but on a k-mesh and with its symmetry kept. That widened the gap by 0.02 eV.", "At each structure's end our DFT code searched for a lower electronic state, with the net spin free. The atoms were held in that search, so it can miss a state that is lower only once they have moved. For the states that count it found none more than 0.03 eV lower.", "With r²SCAN+rVV10, VASP also relaxed the states that are stable or nearly so in a larger supercell, of 95 atoms whose images lie 15.2 Å apart, and corrected them likewise. That changed their energies by −0.02 eV at +3, +0.02 eV at +2 and −0.15 eV at +1. In that cell they and the perfect crystal were last relaxed with four k-points in place of one, which by itself changed their energies by up to 0.12 eV, except that a state with a trapped or a widely spread carrier kept one, and takes that change from a state without it. HSE06 wasn't run in that cell, and its energies at those charges are given the same changes. Any other charge takes the change of the nearest one that was repeated.", "As the Fermi level rises through the gap, the defect's charge goes from +3 to +1, then 0. (+3/+1) lies 0.56 eV above the valence-band top and 0.30 eV below the conduction-band bottom. It takes more than one electron at once (negative U), and there the charge +2 lies 0.29 eV higher by a hydrogen-like estimate. (+1/0) is shallow: no deeper state of its electron was found, and a hydrogen-like model with a calculated band mass of 0.18 free-electron masses binds it by under 0.01 eV. No negative state was found to be stable in the gap.", "Counting from the valence-band top, the study from r²SCAN+rVV10's energies, in HSE06's gap of 0.84 eV on r²SCAN's structure, has (+3/+1) at 0.56 eV; (+1/0) shallow, under 0.01 eV from the conduction-band bottom by a hydrogen-like model.", "At a charge of +3, it has 4 Te at 2.58 to 2.63 Å. At a charge of +1, it has 3 Te at 2.66 Å and 1 Bi at 2.76 Å, and one Bi atom has moved 1.8 Å away from it.", "The defect's own relaxation in HSE06 gained 0.03 eV at +3, 0.01 eV at +2, 0.01 eV at +1, 0.01 eV at 0 and 0.04 eV at −1.", "A shallow level's depth isn't the hybrid's own, since the model takes the mass and permittivity that the study in r²SCAN used."], "on DD-RSH-CAM": ["Our DFT code then relaxed the perfect cell and five of the defect's structures in DD-RSH-CAM, on the same lattice but without dispersion forces. The perfect cell's atoms hardly moved. The valence-band top and the gap of 0.70 eV are DD-RSH-CAM's by our DFT code for the crystal's own cell, whose atoms were relaxed likewise, but on a k-mesh and with its symmetry kept. That hardly changed the gap. DD-RSH-CAM's share of exact exchange falls from 100% at short range to 4% at long range, which is the inverse of the crystal's electronic permittivity, and is half way between at 0.4 Å.", "At each structure's end our DFT code searched for a lower electronic state, with the net spin free. The atoms were held in that search, so it can miss a state that is lower only once they have moved. For the states that count it found none more than 0.03 eV lower.", "With r²SCAN+rVV10, VASP also relaxed the states that are stable or nearly so in a larger supercell, of 95 atoms whose images lie 15.2 Å apart, and corrected them likewise. That changed their energies by −0.02 eV at +3, +0.02 eV at +2 and −0.15 eV at +1. In that cell they and the perfect crystal were last relaxed with four k-points in place of one, which by itself changed their energies by up to 0.12 eV, except that a state with a trapped or a widely spread carrier kept one, and takes that change from a state without it. DD-RSH-CAM wasn't run in that cell, and its energies at those charges are given the same changes. Any other charge takes the change of the nearest one that was repeated.", "As the Fermi level rises through the gap, the defect's charge goes from +3 to +1, then 0. (+3/+1) lies 0.42 eV above the valence-band top and 0.27 eV below the conduction-band bottom. It takes more than one electron at once (negative U), and there the charge +2 lies 0.26 eV higher by a hydrogen-like estimate. (+1/0) is shallow: no deeper state of its electron was found, and a hydrogen-like model with a calculated band mass of 0.18 free-electron masses binds it by under 0.01 eV. No negative state was found to be stable in the gap.", "Counting from the valence-band top, the study from r²SCAN+rVV10's energies, in HSE06's gap of 0.8 eV, has (+3/+1) at 0.56 eV; (+1/0) shallow, under 0.01 eV from the conduction-band bottom by a hydrogen-like model. That puts (+3/+1) 0.28 eV below HSE06's conduction-band bottom.", "At a charge of +3, it has 4 Te at 2.58 to 2.63 Å. At a charge of +1, it has 3 Te at 2.66 to 2.68 Å and 1 Bi at 2.77 Å, and one Bi atom has moved 1.8 Å away from it.", "The defect's own relaxation in DD-RSH-CAM gained 0.01 eV at +3, 0.00 eV at +2, 0.01 eV at +1, 0.01 eV at 0 and 0.01 eV at −1.", "A shallow level's depth isn't the hybrid's own, since the model takes the mass and permittivity that the study in r²SCAN used."]}, "run_times": ["HSE06 single point, with a search for lower states, in our DFT code (50 atoms): 705 s on 8 vCPUs (Intel Xeon).", "HSE06 relaxation, with a search for lower states, in our DFT code, 6 runs (50 to 51 atoms): 351 to 1,999 s each on 8 vCPUs (Intel Xeon).", "HSE06 band edges of the host in our DFT code, 2 runs (5 atoms): 8 to 13 s each on 16 vCPUs (AMD EPYC, Intel Xeon).", "HSE06 relaxation of the host's own cell in our DFT code (5 atoms): 56 s on 8 vCPUs (Intel Xeon).", "DD-RSH-CAM single point, with a search for lower states, in our DFT code (50 atoms): 543 s on 8 vCPUs (Intel Xeon).", "DD-RSH-CAM relaxation, with a search for lower states, in our DFT code, 6 runs (50 to 51 atoms): 245 to 1,536 s each on 8 vCPUs (Intel Xeon).", "DD-RSH-CAM band edges of the host in our DFT code (5 atoms): 8 s on 16 vCPUs (AMD EPYC).", "DD-RSH-CAM relaxation of the host's own cell in our DFT code (5 atoms): 15 s on 8 vCPUs (AMD EPYC).", "HSE06 single point of a reference in our DFT code (1 atoms): 11 s on 8 vCPUs (AMD EPYC).", "r²SCAN+rVV10 single point, with a search for lower states, in our DFT code, 3 runs (50 to 51 atoms): 50 to 133 s each on 8 vCPUs (AMD EPYC, Intel Xeon).", "r²SCAN+rVV10 single point of a reference in our DFT code (1 atoms): 3 s on 8 vCPUs (AMD EPYC)."]}